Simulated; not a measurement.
{"formula": "Nb2Se9", "space_group": "P-1", "property": "Seebeck coefficient against doping and temperature", "of": {"carriers": "holes"}, "method": {"name": "Boltzmann equation at a constant relaxation time, on HSE06's bands with spin–orbit coupling, as our own script fitted them to its levels and r²SCAN's", "program": "The DFT code and BoltzTraP2 26.3.1", "known_error": "In our tests on 16 doped crystals with gaps under 1 eV in r²SCAN, it missed 66 measured coefficients by 20 μV/K in the median, and nine in ten by under 70. Our checks add no k-points between the lines that a note describes, so a value can occasionally be off by several times what they show, above all where many bands cross near an edge, as in a supercell."}, "notes": ["Each mass is that of one parabolic band with as many holes and the same conductivity or Seebeck coefficient.", "The values without an axis are for grains of all orientations side by side. In so low a symmetry the axes are the conductivity's principal ones, which are found anew at each doping and temperature.", "While one sign of carrier conducts, the coefficient depends on how the relaxation time changes with energy, and not on its length. The second set of values has scattering in proportion to the density of states, which in doped crystals missed measurements by more, nearly always falling short, and sometimes had the wrong sign.", "The highest power factor is sought among the dopings of 10¹⁷ to 10²¹ per cm³ that give the coefficient the carriers' own sign, and leave the Fermi level within 0.5 eV of the gap.", "Doping only moves the Fermi level in the static crystal's bands, which is crude at 10²¹ per cm³. Phonon drag and polarons are left out, and whether the crystal can be so doped or so heated isn't calculated."], "caution": "Some of these results are doubtful; see the notes after them.", "structure": {"cell": {"a": 8.213, "b": 8.351, "c": 8.464, "alpha": 98.83, "beta": 94.66, "gamma": 91.96}, "sites": [["Nb", "2i", 0.0838, 0.1375, 0.1023], ["Nb", "2i", 0.4109, 0.4022, 0.3626], ["Se", "2i", 0.0515, 0.5936, 0.7793], ["Se", "2i", 0.0759, 0.8405, 0.1747], ["Se", "2i", 0.1089, 0.2878, 0.4146], ["Se", "2i", 0.1666, 0.0258, 0.8104], ["Se", "2i", 0.2303, 0.4265, 0.0884], ["Se", "2i", 0.311, 0.6824, 0.5046], ["Se", "2i", 0.4046, 0.0954, 0.1913], ["Se", "2i", 0.4646, 0.3039, 0.6445], ["Se", "2i", 0.4734, 0.6889, 0.917]], "relaxed_in": "r²SCAN+rVV10", "starting_structure": "a calculated one from the Materials Project"}, "values": {"net_doping_per_cm3": [1e+18, 1e+19, 1e+20, 1e+21], "seebeck_coefficient_microvolt_per_K": {"300 K": [646, 448, 253, 90], "600 K": [728, 530, 332, 143], "900 K": [730, 560, 362, 163]}, "seebeck_coefficient_with_scattering_by_density_of_states_microvolt_per_K": {"300 K": [592, 393, 197, 40], "600 K": [691, 493, 297, 128], "900 K": [699, 546, 349, 163]}, "seebeck_coefficient_by_axis_microvolt_per_K": {"best conducting": {"300 K": [634, 436, 243, 94], "600 K": [732, 533, 337, 154], "900 K": [759, 569, 371, 174]}, "second": {"300 K": [642, 444, 250, 86], "600 K": [723, 525, 327, 138], "900 K": [738, 555, 356, 157]}, "third": {"300 K": [692, 493, 294, 83], "600 K": [722, 523, 323, 110], "900 K": [629, 536, 337, 130]}}, "conductivity_over_relaxation_time_1e18_per_ohm_m_s": {"300 K": [0.0092, 0.091, 0.87, 5.9], "600 K": [0.0057, 0.057, 0.56, 4.6], "900 K": [0.0045, 0.044, 0.43, 3.8]}, "conductivity_over_relaxation_time_by_axis_1e18_per_ohm_m_s": {"best conducting": {"300 K": [0.017, 0.17, 1.6, 10], "600 K": [0.01, 0.1, 0.98, 8.2], "900 K": [0.008, 0.079, 0.78, 7.1]}, "second": {"300 K": [0.0063, 0.063, 0.6, 3.9], "600 K": [0.0038, 0.038, 0.37, 3.0], "900 K": [0.0029, 0.028, 0.28, 2.4]}, "third": {"300 K": [0.0046, 0.046, 0.46, 3.7], "600 K": [0.0034, 0.034, 0.33, 2.5], "900 K": [0.0025, 0.024, 0.23, 1.9]}}, "undoped_seebeck_coefficient_microvolt_per_K": {"900 K": -552}, "undoped_seebeck_coefficient_with_scattering_by_density_of_states_microvolt_per_K": {"900 K": -671}, "undoped_seebeck_coefficient_by_axis_microvolt_per_K": {"best conducting": {"900 K": -824}, "second": {"900 K": 83}, "third": {"900 K": -132}}, "undoped_conductivity_over_relaxation_time_1e18_per_ohm_m_s": {"900 K": 0.0013}, "undoped_conductivity_over_relaxation_time_by_axis_1e18_per_ohm_m_s": {"best conducting": {"900 K": 0.0026}, "second": {"900 K": 0.00081}, "third": {"900 K": 0.00049}}, "undoped_carriers_of_each_sign_per_cm3": {"900 K": 6.3e+16}, "fermi_level_below_the_valence_band_top_eV": {"300 K": [-0.14, -0.08, -0.02, 0.07], "600 K": [-0.34, -0.22, -0.1, 0.04], "900 K": [-0.55, -0.37, -0.19, 0.01]}, "conductivity_mass_in_electron_masses": {"300 K": [3.1, 3.1, 3.2, 4.8], "600 K": [4.9, 4.9, 5.0, 6.2], "900 K": [6.4, 6.4, 6.5, 7.5]}, "seebeck_mass_in_electron_masses": {"300 K": [3.3, 3.2, 3.2, 3.2], "600 K": [3.1, 3.1, 3.1, 2.8], "900 K": [2.6, 2.6, 2.6, 2.3]}, "highest_power_factor_over_relaxation_time_1e10_W_per_m_K2_s": {"300 K": 6.7, "600 K": 10, "900 K": 10}, "doping_at_that_power_factor_per_cm3": {"300 K": 3e+20, "600 K": 6e+20, "900 K": 7e+20}, "seebeck_coefficient_at_that_power_factor_microvolt_per_K": {"300 K": 170, "600 K": 185, "900 K": 193}, "gap_of_these_bands_eV": 1.48}, "ground_state": {"method": "r²SCAN+rVV10", "program": "dft", "energy_above_hull_meV_per_atom": 0, "magnetic_order": "none"}, "notes_on_the_results": {"notes": ["The bands are r²SCAN's, corrected by a fit to HSE06's own levels at 36 k-points. Near the edges the fit misses a point that is left out of it by about 5 meV, on average.", "The bands have a gap of 1.48 eV, against a gap of 0.91 eV in r²SCAN with spin–orbit coupling.", "Within 0.3 eV of their top, the valence bands have maxima at the zone-boundary point k = (0, 0.5, −0.5) (one valley) and at a point near k = (0.29, −0.42, 0.52) (2 valleys, 0.09 eV lower). Here k is in the reciprocal axes of the conventional cell. Valleys with a barrier of under 15 meV between them count as one. Where two bands cross, the interpolation can make the crossing look like a valley.", "The sums count the calculated bands' states within 1.2 eV of the band edges, with BoltzTraP2's limit on the Fermi function's argument (fd._FD_XMAX) set to 60. For the second set, our script finds the mean squared velocity at each energy in bins of 0.005 meV, on up to eight randomly shifted k-meshes.", "BoltzTraP2 interpolated the bands from 2,116 k-points that symmetry leaves distinct, and misses further points near the edges by about 1 meV. The crystal's lattice planes lie up to 8.3 Å apart, so each k-point near a band edge was put on a line of 16 across the zone, at right angles to those planes. As a check, the sums were repeated with lines of half as many, and with a Fourier series that is smoother from one line to the next, each time with other random shifts. That changes the given tables of Seebeck coefficients and conductivities by 4% or less, with a coefficient's size taken as at least 86 μV/K and at most 500.", "The undoped crystal's own electrons and holes change the coefficient by 10 μV/K or more up to 10¹⁸ per cm³ at 900 K, and the second set's often at heavier doping and lower temperature too. Those values hang on the gap, and on giving electrons and holes the same relaxation time.", "The undoped values hang on the gap, and the coefficient above all on the assumption that electrons and holes have the same relaxation time. At 900 K they hold only for a perfect crystal, since a real one's defects can outnumber so few carriers. At 300 and 600 K so few carriers cross the gap that they aren't given.", "The remaining notes are on the crystal's structure and ground state.", "At its size, the gap in r²SCAN+rVV10 is typically 20 to 40% too narrow, by our tests, and can be under half the real one."]}, "run_times": {"this_property": ["r²SCAN single point, 2 runs (22 atoms): 9 s (3×3×3 k-mesh) and 18 s (80 k-points) on 16 vCPUs (AMD EPYC).", "r²SCAN single point with band energies, 3 runs (22 atoms, 48 k-points): from 22 s (bands at 30 k-points) to 52 s (bands at 151 k-points) on 16 vCPUs (AMD EPYC), summing to 1.7 min.", "r²SCAN+SOC single point with band energies, 50 runs (22 atoms, 36 k-points): from 47 s (bands at 6 k-points) to 7.4 min (bands at 46 k-points) on 16 vCPUs, summing to 2.2 h.", "Gaussian-process model of a hybrid's correction to the bands, 3 runs: 2 to 4 s each on 4 vCPUs (AMD EPYC), summing to 10 s.", "HSE06+SOC single point with band energies, 5 runs (22 atoms, 8 k-points, bands at 6 k-points, light settings): 4.2 to 5.7 min each on 32 vCPUs (AMD EPYC), summing to 23 min.", "BoltzTraP2, band interpolation and Boltzmann transport, 3 runs (22 atoms, 14 bands): from 19 s (1,060 irreducible k-points) to 35 s (2,116 irreducible k-points) on 4 vCPUs (AMD EPYC), summing to 87 s.", "BoltzTraP2, band interpolation and search for valleys (22 atoms, 14 bands, 485 irreducible k-points): 4 s on 4 vCPUs (AMD EPYC).", "Together these used 48 vCPU-hours."]}}